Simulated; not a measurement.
{"formula": "Tl3Y3NpSe8", "space_group": "R-3m", "property": "magnetic ground state among collinear orders", "method": {"name": "r²SCAN+rVV10", "program": "dft", "known_error": "On compounds of Ce, Yb and the actinides in our tests, it told rightly whether a magnet has a net moment or is an antiferromagnet in 29 of 41, and gave moments to 30 of 43 that have no magnetic order."}, "notes": ["The moments are spins alone, and a site's is that within a sphere whose radius is about 0.4 of its atom's shortest bond.", "A label such as Se2 counts that element's sites, in the structure's order.", "The values with spin–orbit coupling rest on a further run, with no atom moved and the spins started along c. All the others leave it out. A small change in an actinide's spin doesn't show that the coupling matters little.", "A partly filled 5f shell has several states in r²SCAN, and a calculation can end in one that is up to 0.1 eV per atom above the lowest, with another gap and another ranking of the magnetic orders.", "The moments on neptunium are the spins alone, without the orbital moment, which opposes the spin and is usually as large or larger. The real moments on neptunium, and their order, may be quite different, or they may vanish.", "r²SCAN puts the filled 5f levels of neptunium too high and the empty ones too low, so the real gap may be much wider than r²SCAN's."], "caution": "Some of these results are doubtful; see the notes after them.", "structure": {"cell": {"a": 8.257, "c": 23.115}, "sites": [["Tl", "9d", 0.5, 0, 0.5], ["Y", "9e", 0.5, 0, 0], ["Np", "3a", 0, 0, 0], ["Se", "6c", 0, 0, 0.2648], ["Se", "18h", 0.165, 0.835, 0.0681]], "relaxed_in": "r²SCAN+rVV10", "starting_structure": "a calculated one from the Alexandria database"}, "values": {"magnetic_order": "antiferromagnetic", "kind_of_order_is_decided_in_this_method": false, "net_moment_μB_per_formula_unit": 0.0, "site_moments_μB": {"Np": [3.07, -3.07], "Se2": [0.04, -0.04]}, "with_spin_orbit": {"sizes_of_spin_moments_μB": {"Np": 2.9}}, "without_it_on_the_same_k_points": {"sizes_of_spin_moments_μB": {"Np": 3.07}}, "list_of_orders": [{"order": "the ground state's order (spins opposed in 2/3 of the Np–Np pairs at 8.24 Å and 1/3 at 9.06 Å)", "energy_meV_per_magnetic_atom": -377}, {"order": "spins opposed in 2/3 of the Np–Np pairs at 8.24 Å and 2/3 at 9.06 Å", "energy_meV_per_magnetic_atom": -377}, {"order": "parallel spins", "energy_meV_per_magnetic_atom": 0}, {"order": "spins opposed in none of the Np–Np pairs at 8.24 Å and all at 9.06 Å", "energy_meV_per_magnetic_atom": 351}]}, "ground_state": {"method": "r²SCAN+rVV10", "program": "dft", "energy_above_hull_meV_per_atom": 22}, "notes_on_the_results": {"notes": ["By their coarse meshes of k-points, the list's energies can be several meV off.", "The magnetic order is undecided, since the states that were compared may fill their orbitals differently. The values are for the one that ends lowest. Spins are opposed in 2/3 of the Np–Np pairs at 8.26 Å and in 1/3 at 9.06 Å. The spins form alternating (101) layers, 6.8 Å apart. With its spins parallel, the net moment is 3.03 μB per formula unit, which counts the spin outside the spheres too.", "This is the lowest state found from six collinear starts. The list's distances and energies, per Np, are from rougher runs with fewer k-points, on the structure relaxed from parallel spins. With the two compared states relaxed and with the full k-points, this state lies 359 meV per Np below parallel spins. In the list, the state at +351 is a metal.", "The starting structure's symmetry leaves electrons in a partly filled degenerate level, which this order's lower symmetry splits. Parallel spins weren't found with it split alike, so the difference between the two isn't a coupling of spins alone.", "Spin–orbit coupling, which the search of orders leaves out, splits an f shell's levels by itself, so the real crystal may gain nothing by distorting.", "The ground state's band edges weren't searched for again with spin–orbit coupling, so its gap with that may be too wide."]}}